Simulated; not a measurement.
{"formula": "C14H6CoKN2O8", "space_group": "I4_1/a", "property": "one free layer's structure and bands, and the energy to peel it off the crystal", "method": {"name": "r²SCAN+rVV10, with HSE06 for the gap that is marked so", "program": "dft", "known_error": "In our tests its exfoliation energies lay within the wide scatter of measurements for three crystals and 35% under the one measurement for a fourth, the gaps of 11 monolayers were on average a fifth narrower than tunnelling spectra give on a substrate (which itself narrows them), and the ionisation energies of three dichalcogenides were within 0.15 eV of the usual values on a substrate, so that with the narrow gaps their affinities came out 0.4 to 0.6 eV too large, while wide-gap BN's ionisation energy was 1.5 eV too small. Those tests were all without HSE06."}, "notes": ["The layer's values leave out spin–orbit coupling.", "The shortest contact between the crystal's layers is O–H.", "The layer was relaxed with about 14 Å of vacuum between its images, keeping its symmetry, and wasn't tested for distortions or unstable vibrations. Its cell is converged to about 0.3% by its stress, with any steps made between relaxations in fixed cells.", "The space group and the ground state are the bulk crystal's, as are the sizes of the errors in the later notes, though their warnings about the method hold for the layer too.", "The remaining notes are on the crystal's structure and ground state.", "The gap in r²SCAN+rVV10 is typically 20 to 30% too narrow, by our tests."], "caution": "Some of these results are doubtful; see the notes after them.", "values": {"exfoliation_energy_meV_per_Å2": 30.8, "exfoliation_energy_meV_per_atom": 45, "layer_band_gap_eV": 2.67, "layer_gap_is_direct": null, "layer_least_direct_gap_eV": 2.67, "layer_least_direct_gap_at": "Γ", "layer_band_gap_hse06_eV": 4.51, "layer_ionisation_energy_eV": 4.74, "layer_electron_affinity_eV": 2.07, "layer_magnetic_order": "none", "layer_thickness_between_outermost_nuclei_Å": 11.22, "layer_strain_when_freed_percent": -1.0, "layer_spacing_in_the_crystal_Å": 7.11, "shortest_contact_between_layers_Å": 2.2}, "structure": {"free_layer": {"layer_group_in_its_standard_setting": "p-4", "cell": {"a": 6.748, "b": 6.748, "gamma": 90.0}, "columns": ["element", "x", "y", "height_Å"], "atoms": [["K", 0.0, 0.0, 0.0], ["Co", 0.5, 0.5, 0.0], ["C", 0.5, 0.5, -4.529], ["C", 0.3361, 0.4272, -3.838], ["C", 0.6639, 0.5728, -3.838], ["C", 0.3415, 0.4296, -2.454], ["C", 0.6585, 0.5704, -2.454], ["C", 0.1905, 0.356, -1.475], ["C", 0.8095, 0.644, -1.475], ["C", 0.356, 0.8095, 1.475], ["C", 0.644, 0.1905, 1.475], ["C", 0.4296, 0.6585, 2.454], ["C", 0.5704, 0.3415, 2.454], ["C", 0.4272, 0.6639, 3.838], ["C", 0.5728, 0.3361, 3.838], ["C", 0.5, 0.5, 4.529], ["O", 0.0367, 0.2773, -1.854], ["O", 0.9633, 0.7227, -1.854], ["O", 0.2439, 0.3783, -0.235], ["O", 0.7561, 0.6217, -0.235], ["O", 0.3783, 0.7561, 0.235], ["O", 0.6217, 0.2439, 0.235], ["O", 0.2773, 0.9633, 1.854], ["O", 0.7227, 0.0367, 1.854], ["N", 0.5, 0.5, -1.83], ["N", 0.5, 0.5, 1.83], ["H", 0.5, 0.5, -5.612], ["H", 0.2064, 0.3689, -4.337], ["H", 0.7936, 0.6311, -4.337], ["H", 0.3689, 0.7936, 4.337], ["H", 0.6311, 0.2064, 4.337], ["H", 0.5, 0.5, 5.612]], "relaxed_in": "r²SCAN+rVV10"}, "bulk_crystal": {"origin_choice": 2, "cell": {"a": 6.816, "c": 28.42}, "sites": [["K", "4a", 0, 0.25, 0.125], ["Co", "4b", 0, 0.25, 0.625], ["C", "8e", 0, 0.25, 0.4655], ["C", "16f", 0.0648, 0.0907, 0.7114], ["C", "16f", 0.0659, 0.0844, 0.7602], ["C", "16f", 0.1399, 0.4431, 0.3233], ["O", "16f", 0.041, 0.029, 0.9392], ["O", "16f", 0.1198, -0.0031, 0.633], ["N", "8e", 0, 0.25, 0.5606], ["H", "8e", 0, 0.25, 0.4273], ["H", "16f", 0.1208, 0.4546, 0.2222]], "relaxed_in": "r²SCAN+rVV10", "starting_structure": "a measured one from the Crystallography Open Database"}}, "ground_state": {"method": "r²SCAN+rVV10", "program": "dft", "energy_above_hull_meV_per_atom": 175, "magnetic_order": "none"}, "notes_on_the_results": {"notes": ["The layer's gap comes out indirect, with its valence top at X and its conduction bottom at Γ, but by under 0.1 eV, too little for the method to settle.", "In HSE06, by the DFT code, at the same positions and without spin–orbit coupling, the layer's gap is 4.51 eV, direct or nearly so. If this gap lies between the filled and the empty d levels of Co, HSE06 may overstate it, since in pyrite it sets such levels over 1 eV farther apart than GW does (Zhang and Jiang, 2021, Front. Chem. 9, 747972). The crystal's gap in HSE06 is 4.56 eV."]}, "run_times": {"this_property": ["r²SCAN+rVV10 single point, 5 runs: from 11 s (32 atoms, 16 k-points, cell with vacuum) to 25 s (64 atoms, 32 k-points) on 16 vCPUs (AMD EPYC), summing to 93 s.", "r²SCAN+rVV10 relaxation in a fixed cell, 3 runs (32 atoms, 16 k-points, cell with vacuum): from 16 s (6 steps) to 21 s (5 steps) on 16 vCPUs (AMD EPYC), summing to 57 s.", "r²SCAN+rVV10 single point with band energies, 2 runs (32 atoms, 16 k-points, cell with vacuum): 17 s (bands at 16 k-points) and 24 s (bands at 31 k-points) on 16 vCPUs (AMD EPYC).", "HSE06 single point with band energies (32 atoms, 9 k-points, bands at 4 k-points, cell with vacuum): 39 s on 32 vCPUs (AMD EPYC).", "HSE06 single point (64 atoms, 25 k-points): 29 s on 32 vCPUs (AMD EPYC).", "Together these used 87 vCPU-minutes."]}}